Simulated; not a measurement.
{"formula": "IrAsP", "space_group": "P2_1/c", "property": "band gap's change with temperature", "method": {"name": "the non-adiabatic theory of Allen, Heine and Cardona, with r²SCAN's electrons and harmonic phonons from displaced atoms in a supercell, and a learned potential's thermal expansion", "program": "VASP 6.6.1, with our DFT code for the Born charges, the electronic permittivity and the expansion's effect on the gap; UPET 0.3.1 for the learned potentials; phonopy 4.13.0 to test the phonons; and our own scripts for the force constants, the longest polar waves, Fröhlich's estimate and the expansion", "known_error": "In our tests on tetrahedral group IV, III–V and II–VI semiconductors, 12 slopes near 300 K were typically 12% off measurement, mostly too gentle, and 15 zero-point shifts 40% off (most against the values in Miglio et al., arXiv:2011.12765), mostly too large in size, but other crystals may err far more: in LiH the method missed nearly all of the gap's measured fall from 0 to 300 K."}, "notes": ["Each shift, and each change of the cell, is from the static crystal, whose atoms are at rest. A band edge's shift is positive upward in energy. The edges' wave vectors are the ground state's, and a real or warm crystal may order its valleys otherwise. Excitons, spin–orbit coupling and the phonons' anharmonicity are left out.", "The thermal expansion is by the quasi-harmonic approximation to first order, in the learned potential PET-OMAD, on a structure that the potential relaxed and DFT didn't. Its strains are put on the cell that is given, and DFT gives their effect on the gap.", "Such potentials' expansions are typically 10 to 20% off measurement, and sometimes far more, and they often err on which axis expands more.", "The phonons were calculated in one supercell, of 96 atoms and with one wave vector for its electrons, and interpolated to a mesh of 14×12×14, with a correction for longer polar waves.", "With Ir, spin–orbit coupling can change an edge and its shift.", "Fröhlich's binding, αħω, is what the field of the polar phonons alone would give a carrier at its band edge, and is only for comparison. Its mass is the square of the mean of √m over directions and over the edge's bands, a polar phonon's energy from the edge.", "A band edge's k is in the reciprocal vectors of the cell that is given.", "The gap at 300 K is the ground state's gap without spin–orbit coupling plus the shift, so it has that gap's error."], "structure": {"cell": {"a": 5.946, "b": 5.946, "c": 6.011, "beta": 111.64}, "sites": [["Ir", "4e", 0.2178, 0.0091, 0.2059], ["As", "4e", 0.3425, 0.6208, 0.1338], ["P", "4e", 0.1586, 0.1286, 0.8184]], "relaxed_in": "r²SCAN", "starting_structure": "a calculated one, made by putting other elements into a structure from the Materials Project or the Crystallography Open Database and relaxing it with the learned potential PET-OMat"}, "values": {"slope_at_300_K_meV_per_K": -0.42, "zero_point_shift_meV": -77, "shift_at_300_K_meV": -159, "change_from_0_to_300_K_meV": -82, "band_gap_at_300_K_in_r²SCAN_eV": 0.77, "by_vibrations_at_a_fixed_lattice": {"slope_at_300_K_meV_per_K": -0.37, "zero_point_shift_meV": -73, "shift_at_300_K_meV": -144}, "by_thermal_expansion": {"slope_at_300_K_meV_per_K": -0.05, "zero_point_shift_meV": -4, "shift_at_300_K_meV": -15}, "valence_edge_at_a_fixed_lattice": {"at": "a point near k = (0.43, 0.49, −0.55)", "slope_at_300_K_meV_per_K": 0.16, "zero_point_shift_meV": 35, "shift_at_300_K_meV": 66}, "conduction_edge_at_a_fixed_lattice": {"at": "Γ", "slope_at_300_K_meV_per_K": -0.21, "zero_point_shift_meV": -38, "shift_at_300_K_meV": -79}, "frohlich_coupling": {"hole": 0.19, "electron": 0.31}, "frohlich_binding_meV": {"hole": 7, "electron": 12}, "frohlich_mass_m_e": {"hole": 0.39, "electron": 1.1}, "mean_electronic_permittivity": 16.4, "mean_static_permittivity": 22.0, "mean_polar_phonon_meV": 37, "mean_phonon_meV": 32, "rms_displacement_along_one_axis_pm": {"P": {"0 K": 4.0, "300 K": 5.6}, "As": {"0 K": 3.3, "300 K": 5.5}, "Ir": {"0 K": 2.5, "300 K": 4.6}}, "volume_change_in_a_learned_potential_percent": {"0 K": 0.37, "300 K": 0.68}, "axes_change_at_300_K_in_a_learned_potential_percent": {"a": 0.14, "b": 0.2, "c": 0.29}}, "ground_state": {"method": "r²SCAN", "program": "our DFT code", "energy_above_hull_meV_per_atom": 0, "band_gap_eV": 0.93, "band_gap_with_spin_orbit_eV": 0.91, "magnetic_order": "none"}, "notes_on_the_results": {"notes": ["A second learned potential, PET-MAD, gives its own expansion, likewise of a structure that it relaxed, which moves the gap by +9 meV at 0 K and +15 meV at 300 K, with a slope of +0.032 meV/K.", "Halving that mesh moves the shifts at 0 and 300 K by 4 and 1 meV, and the slope by 0.01 meV/K.", "In VASP's runs for the vibrations, the gap between the wave vectors of the ground state's edges is 0.92 eV before any shift.", "The remaining notes are on the crystal's structure and ground state.", "At its size, the gap in r²SCAN is typically 20 to 40% too narrow, by our tests, and can be under half the real one."]}, "run_times": {"this_property": ["Our DFT code, r²SCAN single point, 8 runs (12 atoms): from 8 s (120 k-points) to 24 s (192 k-points) on 4 vCPUs (AMD EPYC), summing to 2.7 min.", "Our DFT code, r²SCAN DFPT permittivity and Born charges with their ground state (12 atoms, 120 k-points, further k-points of its own for the field's response): 65 s on 16 vCPUs (AMD EPYC).", "The learned potential PET-OMAD, relaxation, and quasi-harmonic phonons in supercells (12-atom unit cell): 2.8 min on 4 vCPUs (AMD EPYC).", "Our DFT code, r²SCAN single point with band energies, 7 runs (12 atoms, 120 k-points): from 7 s to 17 s (both of those: bands at 55 k-points) on 16 vCPUs, summing to 62 s.", "Our DFT code, r²SCAN single point with band energies, 2 runs (12 atoms, 120 k-points): 15 s (bands at 1 k-point) and 16 s (bands at 9 k-points) on 4 vCPUs (AMD EPYC).", "The learned potential PET-MAD, relaxation, and quasi-harmonic phonons in supercells (12-atom unit cell): 2.5 min on 4 vCPUs (AMD EPYC)."]}}